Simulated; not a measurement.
{"formula": "TlAg2SbCl6", "space_group": "R-3", "property": "effective masses", "method": {"name": "r²SCAN+rVV10 without spin–orbit coupling or phonons, as the bare bands' conductivity masses, averaged over each edge's carriers at 300 K", "program": "The DFT code and BoltzTraP2 26.3.1", "known_error": "In our tests against HSE06 with spin–orbit coupling, r²SCAN's mean masses were 8% off for the electrons of 12 semiconductors and 13% off for the holes of nine, which were mostly too light."}, "notes": ["A carrier's mass is the harmonic mean over directions.", "The distance to the next band is the least at one k-point, among the states within 0.1 eV of the edge.", "Spin–orbit coupling on its heavy atoms can change the masses markedly.", "Coordinates of k are in the reciprocal axes of the conventional cell.", "The remaining notes are on the crystal's structure and ground state.", "r²SCAN+rVV10 puts Cu's and Ag's filled d levels too high, so such a compound's gap is typically 1 to 2 eV too narrow, and can close.", "With spin–orbit coupling a gap in r²SCAN+rVV10 is usually too narrow, so it needn't be nearer the real one than the gap without."], "values": {"electron_mass_mₑ": 0.84, "electron_masses_by_direction_mₑ": {"in the ab plane": 0.68, "along c": 1.6}, "electron_density_of_states_mass_mₑ": 3.2, "effective_density_of_conduction_states_at_300_K_per_cm3": 1.5e+20, "conduction_bottom_at": "zone-boundary point k = (0, 0.5, 1)", "distance_to_the_next_conduction_band_eV": 0.49, "hole_mass_mₑ": 2.8, "hole_masses_by_direction_mₑ": {"in the ab plane": 2.4, "along c": 4.1}, "hole_density_of_states_mass_mₑ": 4.4, "effective_density_of_valence_states_at_300_K_per_cm3": 2.3e+20, "valence_top_at": "Γ", "distance_to_the_next_valence_band_eV": 0.46}, "structure": {"cell": {"a": 7.04, "c": 19.49}, "sites": [["Tl", "3a", 0, 0, 0], ["Ag", "6c", 0, 0, 0.3207], ["Sb", "3b", 0, 0, 0.5], ["Cl", "18f", 0.0134, 0.3868, 0.0846]], "relaxed_in": "r²SCAN+rVV10", "starting_structure": "a calculated one from the Alexandria database"}, "ground_state": {"method": "r²SCAN+rVV10", "program": "dft", "energy_above_hull_meV_per_atom": 66, "magnetic_order": "none"}, "notes_on_the_results": {"notes": ["The remaining notes are on the crystal's structure and ground state.", "The crystal's relaxation began in space group R3 with 10 atoms in the primitive cell, and ended within 0.03 Å of the higher symmetry of space group R-3."]}, "run_times": {"this_property": ["r²SCAN+rVV10 single point with band energies (10 atoms, 50 k-points, bands at 40 k-points): 26 s on 4 vCPUs (Intel Xeon).", "r²SCAN+rVV10 single point with band energies, 4 runs (10 atoms, 50 k-points): from 18 s (bands at 320 k-points) to 27 s (bands at 275 k-points) on 16 vCPUs, summing to 93 s.", "BoltzTraP2, band interpolation and Boltzmann transport (10 atoms, 4 bands, 547 irreducible k-points): 5 s on 4 vCPUs (AMD EPYC).", "Together these used 27 vCPU-minutes."]}}